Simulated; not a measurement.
{"formula": "Y2ScInS6", "space_group": "R3", "property": "point defect", "of": {"defect": "S vacancy", "site": ["S", "9b", 0.0427, 0.684, 0.2684]}, "method": {"name": "r²SCAN supercell at one k-point, searched from several starting structures in PBEsol, corrected for its size, and set against HSE06's band edges", "program": "VASP 6.6.1, with our DFT code for the band edges and the permittivity, and pydefect 0.10.1 for the correction", "known_error": "Seven anion vacancies' levels were 0.6 eV from measured ones on average; formation energies were 0.5 eV off for Schottky and Frenkel pairs, nearly all in halides, and a like calculation of neutral oxygen vacancies was 0.8 eV off."}, "notes": ["The remaining notes are on the crystal's structure and ground state.", "The gap in r²SCAN is typically 20 to 30% too narrow, by our tests."], "caution": "Some of these results are doubtful; see the notes after them.", "structure": {"cell": {"a": 6.731, "c": 17.961}, "sites": [["Y", "3a", 0, 0, 0], ["Y", "3a", 0, 0, 0.4954], ["Sc", "3a", 0, 0, 0.6978], ["In", "3a", 0, 0, 0.2024], ["S", "9b", 0.0415, 0.348, 0.7683], ["S", "9b", 0.0427, 0.684, 0.2684]], "relaxed_in": "r²SCAN", "starting_structure": "a calculated one from the Alexandria database"}, "values": {"host_band_gap_eV": 2.65, "stable_charges": [2, 0], "further_charges_may_be_stable": true, "transition_levels": [{"charges": "+2/0", "above_valence_band_eV": 1.58, "below_conduction_band_eV": 1.06}], "formation_energy_with_fermi_level_at_valence_band_top_eV": {"+2": -1.41, "0": 1.76}, "formation_energy_with_fermi_level_in_mid_gap_eV": 1.24, "growth_for_these_energies": {"favours_the_defect": "most", "chemical_potentials_from_elements_at_0_K_eV": {"S": -1.03}, "in_equilibrium_with": ["the phases into which the crystal would decompose, in its place", "solid In₂S₃ from the Materials Project", "solid InS from the Materials Project"]}, "opposite_growth": {"chemical_potentials_from_elements_at_0_K_eV": {"S": 0.0}, "in_equilibrium_with": ["the phases into which the crystal would decompose, in its place", "elemental S"], "adds_to_formation_energy_eV": 1.03}}, "ground_state": {"method": "r²SCAN", "program": "our DFT code", "energy_above_hull_meV_per_atom": 52, "magnetic_order": "none"}, "notes_on_the_results": {"notes": ["Charges from +2 to 0 were calculated, in a supercell of 50 atoms whose images lie 9.8 Å apart. There, at one mean-value k-point, away from Γ, VASP relaxed eight defect structures with PBEsol, and then, with r²SCAN, the best at each charge that the defect held. A relaxation stops, often at its first step in the second functional, once it is predicted to gain under 4 meV more in the first or 8 meV in the second, and that gain is counted. One that runs out of steps may have up to 50 meV left. The size correction (after Kumagai and Oba) uses a static permittivity of 18 to 20 by axis. Of two sites it is on the one that is lowest at a charge of +2, by 0.02 eV in PBEsol. Its other charges were started only there, and on another site its levels may differ.", "Aligned by the mean electrostatic potential, HSE06's valence-band top lies 0.36 eV below r²SCAN's, and its conduction-band bottom 0.22 eV above r²SCAN's, whose gap is 2.06 eV with the supercell's settings. Unless it is said below, a deep level stays put while those edges move, so its depth changes by that edge's shift.", "The level (+2/0) takes more than one electron at once (negative U), and there the charge +1 lies 0.26 eV higher with its electron self-trapped (and its self-interaction taken out).", "At a charge of +2, its nearest In (at first 2.57 Å away) moves about 0.45 Å outwards, its nearest Sc (at first 2.65 Å away) moves about 0.25 Å outwards, and its 2 nearest Y (at first 2.71 to 2.78 Å away) move about 0.3 Å outwards. At a charge of 0, one In atom nearby moves 1.1 Å towards the site, and then has 4 S at 2.72 to 3.12 Å.", "These energies put the crystal 52 meV per atom above its competing phases of other formulas, so it is taken as level with them, which narrows the chemical potentials' range or fixes them.", "The following capture's numbers are only for information, and aren't settled, since one of its two states is never stable. At a charge of +1 the defect can capture a hole from the valence-band top, which frees 1.85 eV. The atoms then move, by 5.7 amu^½ Å in mass-weighted distance, and give 0.78 eV to phonons, so the emission peaks at 1.06 eV. Of that relaxation, 0.17 eV is the correction for the cell's size, mostly for the ions' polarisation beyond it. The motion and its forces are only those within the cell. By the forces that set off that motion, the phonons' mean energy is 23 meV, and so the Huang–Rhys factor is 33. That makes the band 0.32 eV wide at half its height in the cold, and 0.49 eV at 300 K. The two states' parabolas cross 0.36 eV up, which is the classical barrier to capture without light. Any error in HSE06's gap passes into these energies. This capture is at the level (+2/+1), 1.85 eV above the valence-band top and 0.80 eV below the conduction-band bottom. That isn't among the levels above, since the state at a charge of +1 misses being stable by 0.26 eV where it comes nearest. In that state the electron traps itself. 36% of its orbital is on one In, with 32% in all on four S nearby. The In's 5 bonds to S, of 2.51 to 2.68 Å, lengthen by between 0.09 and 0.21 Å. The In moves 0.43 Å relative to those neighbours.", "No run was made at a negative charge, since the search stops where PBEsol shows no level of the defect's own for more electrons, so such a state isn't ruled out.", "With the Fermi level at the valence-band top, the formation energy is 0.44 eV at a charge of +1. By these runs that charge is never stable.", "With the Fermi level less than 0.70 eV above the valence-band top its energy is below zero, so it would form until it had pushed the Fermi level back. No growth is in equilibrium with so unstable a crystal. Its own atoms' chemical potentials are on average 0.05 eV higher than those that are used, and one element's may be many times that, which would shift the formation energies, but not the levels.", "Only the nearest neighbours are listed, so longer bonds may be left out. HSE06 often makes so wide a gap too narrow, by a few tenths of an eV or, in the widest, by over 2 eV, so levels may lie further from one edge or both than is given, and one just inside the true gap may be missed. The edges' error also passes into the formation energies of charged states, and of those with a shallow or localised carrier."]}, "run_times": {"this_property": ["Our DFT code, r²SCAN single point (10 atoms, 50 k-points): 8 s on 4 vCPUs (Intel Xeon).", "Our DFT code, HSE06 single point with band energies (10 atoms, 50 k-points, bands at 2 k-points): 43 s on 16 vCPUs (AMD EPYC).", "Our DFT code, r²SCAN single point with band energies (10 atoms, 98 k-points, bands at 4 k-points): 13 s on 4 vCPUs (Intel Xeon).", "Our DFT code, r²SCAN DFPT Γ-point phonons, permittivity and Born charges with their ground state (10 atoms, 4×4×4 k-mesh, further k-points of its own for the field's response): 39 s on 16 vCPUs (Intel Xeon).", "pydefect, finite-size charge corrections, 14 runs: 2 to 3 s each on 4 vCPUs, summing to 31 s.", "Its runs, timed or not, include those on the perfect crystal, and any on an element, but not those behind its hull of competing phases."]}}